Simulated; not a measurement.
{"formula": "ScZr3F15", "space_group": "R-3c", "property": "refractive index and optical absorption", "method": {"name": "r²SCAN by independent particles, moved to HSE06's gap, without excitons, local fields, phonons or spin–orbit coupling", "program": "dft", "known_error": "In our tests on 54 crystals with direct gaps over 1.2 eV, it missed the refractive index measured below the gap by 3% on average, while Abbe numbers were about a quarter too high, and absorption near the edge was often only half the measured."}, "notes": ["The onsets rest on HSE06's gap, which is too narrow in such halides, and leave out excitons, which lower a real edge and so take back part of that error. In our tests on five, that gap lay from 1.5 eV under the measured edge of absorption to 0.3 above it.", "The remaining notes are on the crystal's structure and ground state.", "The gap of a halide in r²SCAN is typically 25 to 35% too narrow, by our tests."], "structure": {"cell": {"a": 12.08, "c": 11.095}, "sites": [["Sc", "6a", 0, 0, 0.25], ["Zr", "18e", 0.4308, 0, 0.25], ["F", "18e", 0.7088, 0, 0.25], ["F", "36f", 0.0547, 0.4783, 0.6235], ["F", "36f", 0.077, 0.1584, 0.1448]], "relaxed_in": "r²SCAN", "starting_structure": "a guess, made by putting other elements into another crystal's structure, and relaxing or resizing it with learned potentials"}, "values": {"refractive_index_at_long_wavelengths": 1.58, "electronic_permittivity": 2.5, "refractive_index_at_589_nm": 1.59, "refractive_index_at_589_nm_by_polarisation": {"across c": 1.59, "along c": 1.6}, "birefringence_at_long_wavelengths": 0.005, "birefringence_at_589_nm": 0.005, "abbe_number": 74, "onset_of_direct_absorption_at_1_per_μm_eV": 7.98, "onset_above_band_gap_eV": 0.08, "onset_of_direct_absorption_at_10_per_μm_eV": 8.41, "direct_absorption_at_589_nm_per_μm": 0, "efficiency_of_an_ideal_solar_cell_0.5_μm_thick_by_direct_absorption_percent": 0.0}, "ground_state": {"method": "r²SCAN", "program": "dft", "energy_above_hull_meV_per_atom": 0, "magnetic_order": "none"}, "notes_on_the_results": {"notes": ["Every transition is moved up by 1.60 eV, which makes the least direct gap 7.90 eV, as in HSE06. That is also its band gap, to within 0.02 eV.", "The transition across r²SCAN's least direct gap, at Γ, is weak: its Kane energy 2|p|²/m is 0.06 eV, as a mean over polarisations (0.08 across c and 0.00 along c). That is summed over the 2 transitions within about 0.03 eV of the lowest. The first transition at that point whose mean Kane energy is 1 eV or more lies 1.32 eV higher.", "Some polarisation reaches 1 per μm at 7.96 eV, and at 8.04 eV all of them do, a spread of 0.08 eV. By axis, it is first reached at 7.96 eV across c and 8.04 eV along c.", "Up to 15 eV, the mean ε₂, smoothed by 0.1 eV, has a peak of 4.2 at 12.0 eV."]}, "run_times": {"this_property": ["HSE06 single point with band energies (38 atoms, 3×3×3 k-mesh, bands at 4 k-points): 55 s on 16 vCPUs (AMD EPYC).", "r²SCAN single point with independent-particle optics (38 atoms, 54 k-points, 304 bands, k·p interpolation between the k-points): 4.8 min on 4 vCPUs (AMD EPYC).", "r²SCAN single point with independent-particle optics (38 atoms, 54 k-points, 1 k-point for the optics, 113 empty bands): 97 s on 4 vCPUs (AMD EPYC).", "Together these used 40 vCPU-minutes."]}}